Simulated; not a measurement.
{"formula": "Mg2Ge", "space_group": "Fm-3m", "property": "the electronic and static permittivities, Born charges and optical vibrations at Γ", "method": {"name": "the dielectric response, starting from the crystal as relaxed in LDA", "program": "our DFT code", "as_run": ["Our DFT code calculated the response to a field and the vibrations at Γ by perturbation theory in LDA, for the relaxed crystal. The k-mesh may be coarse for the vibrations. It wasn't refined further, since a small error in their forces would change the static permittivity by under 4%."], "in_general": "Perturbation theory gives the electronic permittivity and, except in most magnets, the Born charges. Where it can't take the ground state's functional, another stands in. Harmonic vibrations give the ions' part. Against measurements, r²SCAN's electronic permittivity was typically 5% off (HSE06's 2%), at worst 31% high or 66% low, and the top frequency 3%. Across 120 crystals, r²SCAN's static permittivity was typically 4% off below 20, and 21% above. Our DFT code gives the electrons' response and force constants. A repeat uses VASP. Our own scripts take slopes where runs give only forces or Berry phases, impose symmetry and sum rules, find the modes, and apply Gonze and Lee's formulas.", "caveats": ["In our tests r²SCAN's ε∞ was 7% above measurement in GaAs, but 29% in Cu₂O, whose band edge has d states."]}, "notes": ["Our DFT code calculated the response to a field and the vibrations at Γ by perturbation theory in LDA, for the relaxed crystal. The k-mesh may be coarse for the vibrations. It wasn't refined further, since a small error in their forces would change the static permittivity by under 4%."], "caution": "Some of these results are doubtful; see the notes after them.", "structure": {"cell": {"a": 6.285}, "sites": [["Mg", "8c", 0.25, 0.25, 0.25], ["Ge", "4a", 0, 0, 0]], "relaxed_in": "LDA", "starting_structure": "a measured one from the Crystallography Open Database"}, "values": {"electronic_permittivity": null, "static_permittivity": null, "refractive_index": null, "birefringence": null, "lowest_optical_vibration_at_Γ_in_cm⁻¹": null, "highest_vibration_at_Γ_without_the_longitudinal_shift_in_cm⁻¹": null, "highest_vibration_at_Γ_with_the_longitudinal_shift_in_cm⁻¹": null}, "notes_on_the_results": {"notes": ["This tool's values are printed only as calculated, and are too unsure to count as results. In LDA the gap is only 0.09 eV, which is under the limit that we set for relying on the response to a field.", "Electronic permittivity ε∞, with the ions held: 15.92. Well below the gap and above the vibrations, the mean gives a refractive index of 3.990. In LDA, whose gaps are usually too narrow, the least direct gap is only 1.16 eV, so the index and the figures that follow from it may be too large. In our tests r²SCAN's ε∞ was 7% above measurement in GaAs, but 29% in Cu₂O, whose band edge has d states.", "Born charges in e, as means over directions: Mg +1.78, Ge −3.57.", "Static permittivity, with the ions free and the cell held: 23.0. The ions' part comes from the vibration at 222 cm⁻¹, whose kinetic energy is 60% Mg and 40% Ge.", "Optical vibrations at Γ, without the longitudinal shift, in cm⁻¹: 222* (×3), 261 (×3). Those marked * are infrared-active. The lowest one's kinetic energy is 60% Mg and 40% Ge, and the highest one's 100% Mg. With the field that a long polar wave brings, the highest frequency in any direction is 266 cm⁻¹, and that vibration's kinetic energy is 60% Mg and 40% Ge."], "on_the_method": {"caveats": ["This tool's values are printed only as calculated, and are too unsure to count as results.", "In LDA, whose gaps are usually too narrow, the least direct gap is only 1.16 eV, so the index and the figures that follow from it may be too large."]}}, "run_times": {"this_calculation": ["Our DFT code, LDA DFPT Γ-point phonons, permittivity and Born charges with their ground state (3 atoms, 7×7×7 k-mesh, 10×10×10 non-uniform k-mesh for the field's response in a reduced basis): 21 s on 4 vCPUs (Intel Xeon)."]}}